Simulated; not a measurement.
{"formula": "Nb4Ru", "space_group": "C2/m", "property": "Bader charges", "method": {"name": "r²SCAN, with Bader's analysis of the density", "program": "our DFT code", "known_error": "In our tests on over 100 crystals, our DFT code's and VASP's mean charges of an element differed by 0.01 e in the median, and by about 0.3 e at most, in perchlorates, where our DFT code's match a calculation with all the electrons."}, "notes": ["Sites are numbered by element in the order of the structure's list, and are given only where an element's atoms differ by 0.05 e or more.", "A Bader charge is not an oxidation state: in a salt it's usually smaller, and in an alloy it also counts how the atoms share the space.", "Our own script averages the atoms' charges, and gives any maximum of the density on a bond between two like atoms of a non-metal or metalloid to those atoms.", "Electrons between the atoms, as in an electride, count as an atom's unless the density has a maximum there."], "structure": {"cell": {"a": 13.124, "b": 4.491, "c": 2.915, "beta": 98.06}, "sites": [["Nb", "4i", 0.199, 0, 0.8076], ["Nb", "4i", 0.4038, 0, 0.6024], ["Ru", "2a", 0, 0, 0]], "relaxed_in": "r²SCAN", "starting_structure": "a calculated one from the Alexandria database"}, "values": {"mean_charges_e": {"Nb": 0.31, "Ru": -1.22}, "charges_of_unlike_sites_e": {"Nb1": 0.21, "Nb2": 0.4}, "mean_basin_volumes_Å3": {"Nb": 16.3, "Ru": 19.8}}, "ground_state": {"method": "r²SCAN", "program": "our DFT code", "energy_above_hull_meV_per_atom": 59, "magnetic_order": "none"}, "run_times": {"this_property": ["Our DFT code, r²SCAN single point with Bader charges (5 atoms, 1,008 k-points): 28 s on 4 vCPUs (Intel Xeon)."]}}